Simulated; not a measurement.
{"formula": "DyNi2Si2", "space_group": "I4/mmm", "property": "Bader charges", "method": {"name": "r²SCAN, with Bader's analysis of the density", "program": "our DFT code", "known_error": "In our tests on ten compounds of lanthanides with 4f in the core, our DFT code's charge on the lanthanide was 0.03 to 0.08 e higher than VASP's, and no other element's differed by more."}, "notes": ["A Bader charge is not an oxidation state: in a salt it's usually smaller, and in an alloy it also counts how the atoms share the space.", "Our own script averages the atoms' charges, and gives any maximum of the density on a bond between two like atoms of a non-metal or metalloid to those atoms.", "Electrons between the atoms, as in an electride, count as an atom's unless the density has a maximum there.", "The remaining notes are on the crystal's structure and ground state.", "Dy is calculated as trivalent, with its 4f electrons held in the core, so their moment and levels are left out. Its PAW file is pslibrary's, regenerated with an added f projector that was set by agreement with VASP."], "values": {"mean_charges_e": {"Dy": 1.63, "Ni": -0.6, "Si": -0.21}, "mean_basin_volumes_Å3": {"Dy": 15.3, "Ni": 13.8, "Si": 15.4}}, "structure": {"cell": {"a": 3.94, "c": 9.473}, "sites": [["Dy", "2a", 0, 0, 0], ["Ni", "4d", 0, 0.5, 0.25], ["Si", "4e", 0, 0, 0.3723]], "relaxed_in": "r²SCAN", "starting_structure": "a calculated one from the Materials Project"}, "ground_state": {"method": "r²SCAN", "program": "our DFT code", "energy_above_hull_meV_per_atom": 0, "magnetic_order_without_4f_moments": "none"}, "run_times": {"this_property": ["Our DFT code, r²SCAN single point with Bader charges (5 atoms, 1,200 k-points): 16 s on 4 vCPUs (AMD EPYC)."]}}